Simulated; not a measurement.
{"formula": "ScHfRhIr", "space_group": "F-43m", "property": "optical response and colour of a metal", "method": {"name": "r²SCAN", "program": "dft", "known_error": "In our tests on 21 metals, its reflectance near 633 nm missed the measured one by 4 percentage points in the median, but by 19 to 28 in copper, TiN and AuAl₂, and in an earlier test by 38 in VN."}, "notes": ["The spectrum is that of independent particles, without local fields or spin–orbit coupling. The free electrons' damping isn't calculated, but taken as 0.1 eV. The transitions between bands are smeared by 0.1 eV, and their lifetimes, which would smooth peaks and dips, are left out.", "A reflectance is a flat surface's at normal incidence, and the colour is that of its mirror reflection in daylight. They and ε are means over polarisations. The film is free-standing and has that mean ε, and the sunlight is AM1.5G. The sphere is far smaller than the wavelength, and a value for a range is a mean over photon energy. The dip is the lowest clear local minimum from 390 to 750 nm, and its place is only rough.", "The lowest plasmon is taken as the first energy at which ε₁ rises through zero with an ε₂ under 2, or under 5 if that zero is sharp. The strongest peak of energy loss can lie far higher. Over 8 eV ε₁ often grazes zero, so the plasmon can be many eV wide, and another zero could have counted. Its energy hasn't been tested against measurement."], "structure": {"cell": {"a": 6.475}, "sites": [["Sc", "4a", 0, 0, 0], ["Hf", "4b", 0.5, 0.5, 0.5], ["Rh", "4c", 0.25, 0.25, 0.25], ["Ir", "4d", 0.75, 0.75, 0.75]], "relaxed_in": "r²SCAN", "starting_structure": "a calculated one from the Alexandria database"}, "values": {"unscreened_plasma_energy_of_free_electrons_eV": 5.6, "lowest_plasmon_eV": 12.67, "interband_onset_eV": null, "reflectance_percent": {"450 nm": 33, "550 nm": 36, "633 nm": 48, "650 nm": 51}, "permittivity_at_633_nm": {"ε1": -2.6, "ε2": 9.0}, "dip_in_reflectance": {"wavelength_nm": 500, "reflectance_percent": 32}, "interband_ε2": {"0.5 eV": 58, "0.75 eV": 50, "1 eV": 17, "1.25 eV": 15, "1.5 eV": 14, "2 eV": 8.4, "3 eV": 8.3, "5 eV": 14}, "plasmonic_quality_−ε1/ε2_at_633_nm": 0.29, "colour_CIELAB": {"L*": 68, "a*": 8, "b*": 7, "C*": 11}, "sunlight_absorbed_by_an_opaque_piece_percent": 42, "daylight_through_a_10_nm_film_percent": 46, "absorption_of_a_small_sphere_in_water_um2_per_um3": {"400 to 700 nm": 19, "700 to 1350 nm": 7.0}, "mean_interband_ε2_from_800_to_2500_nm": 30}, "ground_state": {"method": "r²SCAN", "program": "dft", "energy_above_hull_meV_per_atom": 18, "magnetic_order": "none"}, "notes_on_the_results": {"notes": ["The mean ε₁ first rises through zero at 2.15 eV, but with an ε₂ of 8.4 that is too damped to count as a plasmon. The lowest zero that is sharp, or has little loss, is the plasmon at 12.67 eV.", "Up to 8 eV, the mean ε₂ of the transitions between bands has a local peak of 23 at 4.4 eV. It is already over 1 at 0.3 eV, the lowest energy that is looked at, so no onset is given. A clear window, in which it stays under 1 just above the plasmon, is looked for only where the plasmon lies under 5 eV.", "Between 0.5 and 5 eV, a small sphere of it in water absorbs with its most prominent peak at 2.05 eV, where its cross-section for each volume is 24 μm² per μm³ and ε is −1.2 + 8.6i. By 5 eV that cross-section has risen further, to 38. The sphere's plasmon needs ε₁ near −3.5 and a small ε₂."]}, "run_times": {"this_property": ["r²SCAN single point with independent-particle optics (4 atoms, 1,024 k-points, 78 bands, k·p interpolation between the k-points): 33 s on 4 vCPUs (AMD EPYC)."]}}